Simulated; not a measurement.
{"formula": "MgSeO4·H2O", "space_group": "C2/c", "property": "infrared spectrum", "method": {"name": "r²SCAN, from the harmonic vibrations at Γ and the Born charges", "program": "dft", "known_error": "In our tests of r²SCAN on 200 measured infrared and Raman lines of 41 crystals, half of the frequencies were within 1.6% and nine in ten within 7%, soft ones worst, but no intensity was compared with a measurement."}, "notes": ["By symmetry, the optical modes are 11Ag + 13Bg, seen in Raman spectra alone; and 13Au + 14Bu, seen in infrared spectra alone.", "Only a few kinds of bond are examined in naming a mode's motion, so it may also stretch others.", "The lines are at their harmonic, transverse frequencies. Stability away from Γ wasn't calculated. Intensities are areas, averaged over directions and for a mole of the formula as it's written. A relative one has the largest as 100, and is null where symmetry forbids the line. Brackets give the direction of the field that is absorbed. Only the main shares of the kinetic energy are given.", "Harmonic stretches of bonds to H lie several per cent above the real ones.", "The remaining notes are on the crystal's structure and ground state.", "The gap in r²SCAN is typically 20 to 30% too narrow, by our tests."], "structure": {"cell": {"a": 6.954, "b": 8.146, "c": 7.629, "beta": 116.55}, "sites": [["Mg", "4c", 0.25, 0.25, 0], ["H", "8f", 0.0807, 0.0514, 0.7026], ["Se", "4e", 0, 0.4162, 0.25], ["O", "4e", 0, 0.8759, 0.25], ["O", "8f", 0.0176, 0.3029, 0.0815], ["O", "8f", 0.2165, 0.4669, 0.8496]], "relaxed_in": "r²SCAN", "starting_structure": "a calculated one from the Materials Project"}, "values": {"infrared_active_lines": 27, "strongest_line_cm-1": 3281, "its_intensity_km_per_mol": 2676, "total_intensity_km_per_mol": 6859, "highest_polar_longitudinal_frequency_cm-1": 3360, "lines": [{"frequency_cm-1": 58, "symmetry": "Bg", "relative_intensity": null, "raman_active": true, "kinetic_energy": "O 74%, Se 25%"}, {"frequency_cm-1": 110, "symmetry": "Bg", "relative_intensity": null, "raman_active": true, "kinetic_energy": "O 70%, Se 29%"}, {"frequency_cm-1": 117, "symmetry": "Bu (⊥ b)", "relative_intensity": 0, "raman_active": false, "kinetic_energy": "O 90%", "motion": "turns SeO₄ groups"}, {"frequency_cm-1": 117, "symmetry": "Ag", "relative_intensity": null, "raman_active": true, "kinetic_energy": "Se 50%, O 50%", "motion": "shifts SeO₄ groups"}, {"frequency_cm-1": 117, "symmetry": "Au (∥ b)", "relative_intensity": 0, "raman_active": false, "kinetic_energy": "O 79%, Mg 17%", "motion": "turns SeO₄ groups"}, {"frequency_cm-1": 172, "symmetry": "Bg", "relative_intensity": null, "raman_active": true, "kinetic_energy": "Se 54%, O 44%", "motion": "shifts SeO₄ groups"}, {"frequency_cm-1": 187, "symmetry": "Bu (⊥ b)", "relative_intensity": 4, "raman_active": false, "kinetic_energy": "Mg 52%, O 37%"}, {"frequency_cm-1": 206, "symmetry": "Au (∥ b)", "relative_intensity": 0, "raman_active": false, "kinetic_energy": "O 63%, Mg 25%"}, {"frequency_cm-1": 208, "symmetry": "Bu (⊥ b)", "relative_intensity": 0, "raman_active": false, "kinetic_energy": "O 69%, Mg 27%", "motion": "turns SeO₄ groups"}, {"frequency_cm-1": 217, "symmetry": "Bg", "relative_intensity": null, "raman_active": true, "kinetic_energy": "O 96%", "motion": "turns SeO₄ groups"}, {"frequency_cm-1": 223, "symmetry": "Ag", "relative_intensity": null, "raman_active": true, "kinetic_energy": "O 90%", "motion": "turns SeO₄ groups"}, {"frequency_cm-1": 249, "symmetry": "Ag", "relative_intensity": null, "raman_active": true, "kinetic_energy": "O 92%", "motion": "shifts H₂O groups"}, {"frequency_cm-1": 250, "symmetry": "Bu (⊥ b)", "relative_intensity": 5, "raman_active": false, "kinetic_energy": "O 73%, H 17%", "motion": "shifts H₂O groups"}, {"frequency_cm-1": 253, "symmetry": "Bg", "relative_intensity": null, "raman_active": true, "kinetic_energy": "O 78%, H 15%", "motion": "shifts H₂O groups"}, {"frequency_cm-1": 286, "symmetry": "Au (∥ b)", "relative_intensity": 5, "raman_active": false, "kinetic_energy": "Mg 53%, O 46%"}, {"frequency_cm-1": 291, "symmetry": "Bu (⊥ b)", "relative_intensity": 4, "raman_active": false, "kinetic_energy": "Mg 53%, O 35%"}, {"frequency_cm-1": 306, "symmetry": "Bg", "relative_intensity": null, "raman_active": true, "kinetic_energy": "O 89%", "motion": "shifts H₂O groups"}, {"frequency_cm-1": 322, "symmetry": "Ag", "relative_intensity": null, "raman_active": true, "kinetic_energy": "O 97%", "motion": "bends SeO₄ groups"}, {"frequency_cm-1": 326, "symmetry": "Au (∥ b)", "relative_intensity": 0, "raman_active": false, "kinetic_energy": "O 80%", "motion": "bends SeO₄ groups"}, {"frequency_cm-1": 333, "symmetry": "Bu (⊥ b)", "relative_intensity": 8, "raman_active": false, "kinetic_energy": "O 48%, Mg 42%", "motion": "stretches Mg–O"}, {"frequency_cm-1": 337, "symmetry": "Bu (⊥ b)", "relative_intensity": 2, "raman_active": false, "kinetic_energy": "O 61%, Mg 34%", "motion": "stretches Mg–O"}, {"frequency_cm-1": 345, "symmetry": "Au (∥ b)", "relative_intensity": 0, "raman_active": false, "kinetic_energy": "Mg 64%, O 33%"}, {"frequency_cm-1": 376, "symmetry": "Au (∥ b)", "relative_intensity": 6, "raman_active": false, "kinetic_energy": "Mg 67%, O 30%", "motion": "stretches Mg–O"}, {"frequency_cm-1": 402, "symmetry": "Ag", "relative_intensity": null, "raman_active": true, "kinetic_energy": "O 91%", "motion": "bends SeO₄ groups"}, {"frequency_cm-1": 427, "symmetry": "Bu (⊥ b)", "relative_intensity": 3, "raman_active": false, "kinetic_energy": "O 52%, Mg 24%, Se 21%", "motion": "bends SeO₄ groups"}, {"frequency_cm-1": 433, "symmetry": "Bg", "relative_intensity": null, "raman_active": true, "kinetic_energy": "O 77%, Se 23%", "motion": "bends SeO₄ groups"}, {"frequency_cm-1": 452, "symmetry": "Ag", "relative_intensity": null, "raman_active": true, "kinetic_energy": "O 90%", "motion": "bends SeO₄ groups"}, {"frequency_cm-1": 455, "symmetry": "Bg", "relative_intensity": null, "raman_active": true, "kinetic_energy": "O 81%", "motion": "bends SeO₄ groups"}, {"frequency_cm-1": 463, "symmetry": "Au (∥ b)", "relative_intensity": 1, "raman_active": false, "kinetic_energy": "O 79%, Mg 19%", "motion": "bends SeO₄ groups"}, {"frequency_cm-1": 463, "symmetry": "Au (∥ b)", "relative_intensity": 2, "raman_active": false, "kinetic_energy": "O 60%, Mg 26%", "motion": "bends SeO₄ groups"}, {"frequency_cm-1": 478, "symmetry": "Bu (⊥ b)", "relative_intensity": 16, "raman_active": false, "kinetic_energy": "O 57%, Mg 28%", "motion": "bends SeO₄ groups"}, {"frequency_cm-1": 687, "symmetry": "Bg", "relative_intensity": null, "raman_active": true, "kinetic_energy": "H 84%, O 16%", "motion": "turns H₂O groups"}, {"frequency_cm-1": 696, "symmetry": "Bu (⊥ b)", "relative_intensity": 11, "raman_active": false, "kinetic_energy": "H 82%", "motion": "turns H₂O groups"}, {"frequency_cm-1": 840, "symmetry": "Bu (⊥ b)", "relative_intensity": 30, "raman_active": false, "kinetic_energy": "O 72%", "motion": "stretches Se–O antisymmetrically"}, {"frequency_cm-1": 849, "symmetry": "Ag", "relative_intensity": null, "raman_active": true, "kinetic_energy": "O 86%", "motion": "stretches Se–O"}, {"frequency_cm-1": 853, "symmetry": "Au (∥ b)", "relative_intensity": 9, "raman_active": false, "kinetic_energy": "O 86%", "motion": "stretches Se–O"}, {"frequency_cm-1": 856, "symmetry": "Bg", "relative_intensity": null, "raman_active": true, "kinetic_energy": "O 77%, Se 20%", "motion": "stretches Se–O antisymmetrically"}, {"frequency_cm-1": 900, "symmetry": "Ag", "relative_intensity": null, "raman_active": true, "kinetic_energy": "O 88%", "motion": "stretches Se–O"}, {"frequency_cm-1": 914, "symmetry": "Au (∥ b)", "relative_intensity": 6, "raman_active": false, "kinetic_energy": "O 70%, H 22%", "motion": "stretches Se–O"}, {"frequency_cm-1": 918, "symmetry": "Bg", "relative_intensity": null, "raman_active": true, "kinetic_energy": "O 54%, H 34%", "motion": "stretches Se–O antisymmetrically"}, {"frequency_cm-1": 922, "symmetry": "Bu (⊥ b)", "relative_intensity": 13, "raman_active": false, "kinetic_energy": "O 76%, Se 17%", "motion": "stretches Se–O antisymmetrically"}, {"frequency_cm-1": 933, "symmetry": "Au (∥ b)", "relative_intensity": 1, "raman_active": false, "kinetic_energy": "H 74%, O 22%", "motion": "turns H₂O groups"}, {"frequency_cm-1": 948, "symmetry": "Ag", "relative_intensity": null, "raman_active": true, "kinetic_energy": "H 93%", "motion": "turns H₂O groups"}, {"frequency_cm-1": 958, "symmetry": "Bu (⊥ b)", "relative_intensity": 10, "raman_active": false, "kinetic_energy": "H 72%, O 21%", "motion": "turns H₂O groups"}, {"frequency_cm-1": 982, "symmetry": "Bg", "relative_intensity": null, "raman_active": true, "kinetic_energy": "H 56%, O 36%", "motion": "turns H₂O groups"}, {"frequency_cm-1": 1626, "symmetry": "Ag", "relative_intensity": null, "raman_active": true, "kinetic_energy": "H 94%", "motion": "bends H₂O groups"}, {"frequency_cm-1": 1637, "symmetry": "Au (∥ b)", "relative_intensity": 3, "raman_active": false, "kinetic_energy": "H 94%", "motion": "bends H₂O groups"}, {"frequency_cm-1": 3281, "symmetry": "Bu (⊥ b)", "relative_intensity": 100, "raman_active": false, "kinetic_energy": "H 92%", "motion": "stretches O–H antisymmetrically"}, {"frequency_cm-1": 3286, "symmetry": "Bg", "relative_intensity": null, "raman_active": true, "kinetic_energy": "H 92%", "motion": "stretches O–H antisymmetrically"}, {"frequency_cm-1": 3288, "symmetry": "Ag", "relative_intensity": null, "raman_active": true, "kinetic_energy": "H 96%", "motion": "stretches O–H symmetrically"}, {"frequency_cm-1": 3304, "symmetry": "Au (∥ b)", "relative_intensity": 14, "raman_active": false, "kinetic_energy": "H 96%", "motion": "stretches O–H symmetrically"}]}, "ground_state": {"method": "r²SCAN", "program": "dft", "energy_above_hull_meV_per_atom": 0, "magnetic_order": "none"}, "notes_on_the_results": {"notes": ["The Born charges, as means over directions and each element's atoms, are 2.25 for Mg, 0.68 for H, 3.28 for Se and −1.38 for O. A line's dipole needn't follow from the mean Born charges, since their principal values run from 1.77 to 2.65 for Mg, from 0.31 to 1.31 for H and from −2.18 to −0.89 for O."]}, "run_times": {"this_property": ["r²SCAN DFPT Γ-point phonons, permittivity and Born charges with their ground state (18 atoms, 48 k-points, further k-points of its own for the field's response): 25 s on 16 vCPUs (AMD EPYC)."]}}